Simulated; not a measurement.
{"formula": "VCrAl", "space_group": "C2/m", "property": "electric field gradients and quadrupole couplings", "method": {"name": "r²SCAN", "program": "dft", "known_error": "In our tests on 74 crystals, none a known magnet or with a U, 83 quadrupole couplings lay typically 10% from the measured ones, but small ones can be far off, and in four salts with nearly degenerate d orbitals Fe's Mössbauer splittings were mostly 1.6 to 3 times too large."}, "notes": ["The gradients are for atoms at rest. Vzz is the tensor's principal value of largest size. A coupling is the size of eQVzz/h, for the isotope's tabulated quadrupole moment Q (Stone, IAEA, INDC(NDS)-0833, 2021).", "The gradients are those of the magnetic state, whose order, uneven filling of the orbitals or slight distortion can give a site a gradient or an asymmetry that the structure's symmetry forbids. Where it makes a site's atoms differ, the largest is given. An NQR line leaves out the hyperfine field of that order, which would split it.", "The remaining notes are on the crystal's structure and ground state.", "r²SCAN puts the magnetic metals Cr, Fe and Co too low in energy beside many of their compounds, so one that has been made can seem unstable, most of all where that element is among its competing phases.", "r²SCAN can choose the wrong magnetic order, or give one to a crystal that really has none."], "caution": "The crystal's structure or ground state is in some doubt; see the notes after the results.", "structure": {"cell": {"a": 9.739, "b": 3.14, "c": 5.823, "beta": 107.98}, "sites": [["V", "4i", 0.1625, 0, 0.0731], ["Cr", "4i", 0.4927, 0, 0.7555], ["Al", "4i", 0.1628, 0, 0.592]], "relaxed_in": "r²SCAN", "starting_structure": "a calculated one from the Alexandria database"}, "values": {"sites": {"V": {"Vzz_1e21_V_per_m2": 3.07, "asymmetry": 0.28, "isotope": "51V", "quadrupole_coupling_size_MHz": 3.86, "highest_NQR_line_MHz": 0.82}, "Cr": {"Vzz_1e21_V_per_m2": -3.59, "asymmetry": 0.5, "isotope": "53Cr", "quadrupole_coupling_size_MHz": 13.0, "highest_NQR_line_MHz": 6.77}, "Al": {"Vzz_1e21_V_per_m2": -2.23, "asymmetry": 0.15, "Vzz_axis": "at 42° to its shortest bond (to Cr)", "isotope": "27Al", "quadrupole_coupling_size_MHz": 7.89, "highest_NQR_line_MHz": 2.36}}}, "ground_state": {"method": "r²SCAN", "program": "dft", "energy_above_hull_meV_per_atom": 48, "magnetic_order": "antiferromagnetic"}, "notes_on_the_results": {"notes": ["By Löwdin's projections, Al's p orbital along the axis of Vzz holds 0.95 electrons, and the two across it 0.78 each on average. These counts move charge from anions to cations, so they compare only between sites with like neighbours, and to about 0.03 electron. In our tests an imbalance of under 0.2 electron followed the gradient poorly.", "The remaining notes are on the crystal's structure and ground state.", "Another structure of this formula, one from OQMD in space group I4mm, lies 24 meV per atom below the crystal.", "Calculated moments can open a gap as narrow as this crystal's in one that is really a metal, as r²SCAN's do in TaSe₂, though a real gap may also be wider."]}, "run_times": {"this_property": ["r²SCAN single point with electric field gradients (12 atoms, 240 k-points, spin-polarised): 21 s on 16 vCPUs (Intel Xeon).", "r²SCAN single point (12 atoms, 240 k-points, spin-polarised): 26 s on 16 vCPUs (Intel Xeon).", "Together these used 13 vCPU-minutes."]}}